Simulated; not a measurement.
{"formula": "Zr3Rh2In3", "space_group": "P-62m", "property": "Bader charges", "method": {"name": "r²SCAN, with Bader's analysis of the density", "program": "our DFT code", "known_error": "In our tests on over 100 crystals, our DFT code's and VASP's mean charges of an element differed by 0.01 e in the median, and by about 0.3 e at most, in perchlorates, where our DFT code's match a calculation with all the electrons."}, "notes": ["A Bader charge is not an oxidation state: in a salt it's usually smaller, and in an alloy it also counts how the atoms share the space.", "Our own script averages the atoms' charges, and gives any maximum of the density on a bond between two like atoms of a non-metal or metalloid to those atoms.", "Electrons between the atoms, as in an electride, count as an atom's unless the density has a maximum there."], "structure": {"cell": {"a": 7.439, "c": 3.344}, "sites": [["Zr", "3f", 0.4235, 0, 0], ["Rh", "2d", "1/3", "2/3", 0.5], ["In", "3g", 0.7673, 0, 0.5]], "relaxed_in": "r²SCAN", "starting_structure": "a calculated one, made by putting other elements into a structure from the Materials Project or the Crystallography Open Database and relaxing it with the learned potential PET-OMat"}, "values": {"mean_charges_e": {"Zr": 1.53, "Rh": -1.63, "In": -0.44}, "mean_basin_volumes_Å3": {"Zr": 14.8, "Rh": 22.3, "In": 23.7}}, "ground_state": {"method": "r²SCAN", "program": "our DFT code", "energy_above_hull_meV_per_atom": 0, "magnetic_order": "none"}, "run_times": {"this_property": ["Our DFT code, r²SCAN single point with Bader charges (8 atoms, 735 k-points): 27 s on 4 vCPUs (AMD EPYC)."]}}